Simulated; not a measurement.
{"formula": "Fe2CrGa", "space_group": "Fm-3m", "property": "magnetocrystalline anisotropy and orbital moments", "method": {"name": "r²SCAN with spin–orbit coupling, in the projected form, by second variation, summed by tetrahedra, without the spins' canting", "program": "dft", "known_error": "On 20 ferromagnetic metals in our tests, given their measured structures and orders, it had the measured easy direction for 16 and the anisotropy constant within a factor of two for 10, but another order can reverse its sign. r²SCAN has no unique form for spins that can tilt. On 60 random magnets with small cells, in the DFT code but with smearing, older PAW data and coarser k-meshes, the spin–orbit part in its multicollinear form, which we trust less, differed from the projected form's by a median of 21%, and had the other sign for 6."}, "notes": ["The anisotropy is for 0 K, and includes the dipolar energy. We haven't tested the orbital moments against measurements.", "The remaining notes are on the crystal's structure and ground state.", "r²SCAN puts the magnetic metals Cr, Fe and Co too low in energy beside many of their compounds, so one that has been made can seem unstable, most of all where that element is among its competing phases.", "r²SCAN can give a metal moments that are too large, or that the real one lacks, and can choose the wrong order."], "caution": "The crystal's structure or ground state is in some doubt; see the notes after the results.", "structure": {"cell": {"a": 5.802}, "sites": [["Fe", "8c", 0.25, 0.25, 0.25], ["Cr", "4a", 0, 0, 0], ["Ga", "4b", 0.5, 0.5, 0.5]], "relaxed_in": "r²SCAN", "starting_structure": "a calculated one from the Alexandria database"}, "values": {"anisotropy_constant_MJ_per_m3": 0.22, "anisotropy_energy_meV_per_magnetic_atom": 0.022, "easy_axis": "c", "direction_is_clear_of_the_k_point_error": true, "orbital_moments_μB": {"spins along c": {"Fe": 0.055, "Cr": -0.014}, "spins along a": {"Fe": 0.05, "Cr": -0.01}}}, "ground_state": {"method": "r²SCAN", "program": "dft", "energy_above_hull_meV_per_atom": 189, "magnetic_order": "antiferromagnetic"}, "notes_on_the_results": {"notes": ["In the calculated order, spins are opposed in half of the Cr–Fe pairs at 2.51 Å and in 1/3 of the Fe–Fe pairs at 2.90 Å. The real crystal's pattern can be another.", "Spin–orbit coupling is added to the collinear state by second variation. In r²SCAN the spin moments within atomic spheres are Fe ±2.53, Cr ±1.43 μB. The magnetic atoms are taken to be those of Fe and Cr.", "The easy axis is c. Spins at right angles to it, along a, cost 0.0219 meV per magnetic atom more, so K = 0.216 MJ/m³, to within about 0.026 from the k-points and how they are summed. The order has less symmetry than the crystal, and this is for the domain whose spins are reversed by the shortest step along [011] and kept by that along [110].", "In meV per magnetic atom, the energy along a less that along c is made of +0.073 from spin–orbit coupling in second variation with smearing, +0.005 from removing the smearing and −0.056 from the dipolar fields between the atoms (without a sample's shape). Half the change in each element's spin–orbit energy is Fe +0.051, Cr +0.015, Ga +0.003. That splits what two elements cause together equally between them, and would add up to the first part if second order were exact.", "Orbital moments are means over a site's atoms, projected on orthogonalised (Löwdin) atomic orbitals, in second variation, and positive where parallel to the atom's spin.", "The dipolar part is summed over the spin density of the run without spin–orbit coupling. It leaves out each atom's field on itself, taking an atom to be all the points that lie nearest to it. With touching spheres as the atoms, it would be −0.054 meV per magnetic atom, in place of −0.056.", "In its projected form, r²SCAN sees the spin density only along the direction that is being tested, so a tilt of the spins away from that direction has no exchange field. Symmetry lets the spins cant when they lie along some of these directions. The projected form leaves out the energy of that canting, which can exceed the whole anisotropy, and reverse its sign.", "The finest k-mesh has 4,536 points. The directions' energies are summed on it by tetrahedra, which have no smearing but converge more slowly with the k-mesh. The density, the spin and orbital moments and the elements' shares have a Gaussian smearing of 0.1 eV. The PAW data and the cutoff, of 561 eV, are the defaults of the DFT code.", "The remaining notes are on the crystal's structure and ground state.", "In its magnetic order, a distortion strains the crystal by up to 2.3% and shifts atoms by up to 0.07 Å, which is averaged out in the structure that is given."]}, "run_times": {"this_property": ["r²SCAN single point (8 atoms, 567 k-points, spin-polarised): 19 s on 4 vCPUs (Intel Xeon).", "NumPy and SciPy, dipolar sum over the spin density: 3 s on 4 vCPUs (Intel Xeon).", "r²SCAN single point with force-theorem magnetic anisotropy, continued from the converged state (8 atoms, 567 k-points, 4,536-point k-mesh for the non-self-consistent bands, spin-polarised): 5.8 min on 4 vCPUs (Intel Xeon).", "Together these used 25 vCPU-minutes."]}}